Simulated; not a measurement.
{"formula": "YSc3O6", "space_group": "Ia-3", "property": "point defect", "of": {"defect": "interstitial Y"}, "method": {"name": "HSE06 supercell at one k-point, with the atoms relaxed from where r²SCAN left them after a search in PBEsol, and corrected for its size", "program": "VASP 6.6.1, with our DFT code for the band gap and the permittivities, and pydefect 0.10.1 for the correction", "known_error": "This sort of defect wasn't checked systematically, but donors' levels deeper than 0.1 eV were 0.3 eV from measured ones on average, and anion vacancies' 0.5 eV; those tests had no relaxation in the hybrid."}, "notes": ["Each charge's spin was chosen at a k-point that splits degenerate levels, and in PBEsol unless another came close there, so a higher one may be the true one. Only its likeliest places were calculated, so a lower one may have been missed. Only the nearest neighbours are listed, so longer bonds may be left out.", "The remaining notes are on the crystal's structure and ground state.", "The gap in r²SCAN is typically 20 to 30% too narrow, by our tests."], "caution": "Some of these results are doubtful; see the notes after them.", "values": {"host_band_gap_eV": 5.43, "stable_charges": [3, 2, 1, 0], "transition_levels": [{"charges": "+3/+2", "above_valence_band_eV": 4.4, "below_conduction_band_eV": 1.03}, {"charges": "+2/+1", "above_valence_band_eV": 4.52, "below_conduction_band_eV": 0.91}, {"charges": "+1/0", "above_valence_band_eV": 5.21, "below_conduction_band_eV": 0.22}], "capture_of_a_carrier": {"charge_before": 2, "captures": "hole", "zero_phonon_line_eV": 4.4, "relaxation_energy_eV": 0.66, "mean_phonon_energy_meV": 71, "huang_rhys_factor": 9.2, "classical_barrier_to_nonradiative_capture_eV": 5.33, "emission_peak_if_radiative_eV": 3.74, "emission_width_at_300_K_eV": 0.54}}, "structure": {"cell": {"a": 10.032}, "sites": [["Y", "8a", 0, 0, 0], ["Sc", "24d", 0.2804, 0, 0.25], ["O", "48e", 0.1022, 0.1484, 0.6318]], "relaxed_in": "r²SCAN", "starting_structure": "an ordered model of a disordered alloy, made by putting other elements into a structure from the Materials Project or the Crystallography Open Database and relaxing it with the learned potential PET-OMat"}, "ground_state": {"method": "r²SCAN", "program": "our DFT code", "energy_above_hull_meV_per_atom": 33, "magnetic_order": "none"}, "notes_on_the_results": {"notes": ["Charges from +3 to −1 were calculated, in a supercell of 80 atoms whose images lie 10.0 Å apart. There, at one mean-value k-point, away from Γ, VASP relaxed 17 defect structures with PBEsol, and then, with r²SCAN, the best at each charge that the defect held. A relaxation stops, often at its first step in the second functional, once it is predicted to gain under 4 meV more in the first or 8 meV in the second, and that gain is counted. One that runs out of steps may have up to 50 meV left. The size correction (after Kumagai and Oba) uses a static permittivity of 17.1.", "VASP then relaxed the perfect cell and five of the defect's structures in HSE06, on the same lattice. The perfect cell's atoms moved by up to 0.01 Å, which gained 0.01 eV, and the defect's structures were given the same moves beforehand. The valence-band top is the perfect cell's highest level, moved by r²SCAN's step from its k-point to the true top. The gap of 5.43 eV is HSE06's by our DFT code on r²SCAN's structure, plus the 0.02 eV by which relaxing widened it at the cell's k-point.", "With r²SCAN, VASP also ran the states that are stable or nearly so in a larger supercell, of 160 atoms whose images lie 14.2 Å apart, but at a charge of −1, a filled level lies too near an empty one there to be sure that it holds its electrons. So they all keep the first cell's energies, of which that state's is less sure than usual.", "As the Fermi level rises through the gap, the defect's charge goes from +3 to +2, then +1, then 0. (+3/+2) lies 4.40 eV above the valence-band top and 1.03 eV below the conduction-band bottom. (+2/+1) lies 4.52 eV above the valence-band top and 0.91 eV below the conduction-band bottom. (+1/0) lies 5.21 eV above the valence-band top and 0.22 eV below the conduction-band bottom. No negative state was found to be stable in the gap (though the crossing (0/−1) lies only 0.04 eV inside the conduction band).", "Counting from the valence-band top, the study from r²SCAN's energies, in HSE06's gap of 5.41 eV on r²SCAN's structure, has (+3/+2) at 4.14 eV; (+2/+1) at 4.28 eV; (+1/0) at 4.93 eV; (0/−1) at 5.16 eV.", "At a charge of +3, it has 6 O at 2.16 Å. At a charge of +2, with one unpaired electron and 74% of the atoms' spin on one Y and two Sc, it has 6 O at 2.18 Å. At a charge of +1, with two unpaired electrons and 32% of the atoms' spin on one Y, it has 6 O at 2.21 Å. At a charge of 0, with one unpaired electron and 79% of the atoms' spin on one Y and four Sc, it has 6 O at 2.22 Å.", "The defect's own relaxation in HSE06 gained 0.02 eV at +3, 0.01 eV at +2, 0.02 eV at +1, 0.03 eV at 0 and 0.03 eV at −1.", "At a charge of +2 the defect can capture a hole from the valence-band top, which frees 4.40 eV. The atoms then move, by 1.4 amu^½ Å in mass-weighted distance, and give 0.66 eV to phonons, so the emission peaks at 3.74 eV. Of that relaxation, 0.31 eV is the correction for the cell's size, mostly for the ions' polarisation beyond it. The motion and its forces are only those within the cell. By the forces that set off that motion, the phonons' mean energy is 71 meV, and so the Huang–Rhys factor is 9.2. That makes the band 0.51 eV wide at half its height in the cold, and 0.54 eV at 300 K. The two states' parabolas cross 5.3 eV up, which is the classical barrier to capture without light. Any error in HSE06's gap passes into these energies. Stiff modes rule the phonons' mean energy, so the Huang–Rhys factor is a lower bound. In our one test, HSE06 put the emission of C in GaN 0.6 eV too low.", "The charge +2 is stable by only 0.06 eV, which is within this method's error, so it may not be stable at all. HSE06 often makes so wide a gap too narrow, by a few tenths of an eV or, in the widest, by over 2 eV, so levels may lie further from one edge or both than is given, and one just inside the true gap may be missed."]}, "run_times": {"this_property": ["Our DFT code, r²SCAN single point (40 atoms, 3×3×3 k-mesh): 6 s on 16 vCPUs (AMD EPYC).", "Our DFT code, HSE06 single point with band energies (40 atoms, 3×3×3 k-mesh, bands at 4 k-points): 2.9 min on 16 vCPUs (AMD EPYC).", "Our DFT code, r²SCAN single point with band energies (40 atoms, 32 k-points, bands at 4 k-points): 40 s on 4 vCPUs (Intel Xeon Platinum 8259CL).", "Our DFT code, r²SCAN DFPT Γ-point phonons, permittivity and Born charges with their ground state (40 atoms, 3×3×3 k-mesh, further k-points of its own for the field's response): 1.7 min on 16 vCPUs (AMD EPYC).", "pydefect, finite-size charge corrections, 30 runs: 2 to 3 s each on 4 vCPUs, summing to 80 s.", "Its runs, timed or not, include those on the perfect crystal, and the semilocal search for the defect's structures."]}}